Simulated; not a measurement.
{"formula": "Mg2Co2In", "space_group": "Immm", "property": "magnetocrystalline anisotropy and orbital moments", "method": {"name": "r²SCAN with spin–orbit coupling, in the projected form, by second variation, summed by tetrahedra", "program": "dft", "known_error": "On 20 ferromagnetic metals in our tests, given their measured structures and orders, it had the measured easy direction for 16 and the anisotropy constant within a factor of two for 10, but another order can reverse its sign. r²SCAN has no unique form for spins that can tilt. On 60 random magnets with small cells, in the DFT code but with smearing, older PAW data and coarser k-meshes, the spin–orbit part in its multicollinear form, which we trust less, differed from the projected form's by a median of 21%, and had the other sign for 6. In the projected form, second variation came within 10% of self-consistent runs for 56 of the 58 of those that had both."}, "notes": ["The anisotropy is for 0 K, and includes the dipolar energy. We haven't tested the orbital moments against measurements.", "The remaining notes are on the crystal's structure and ground state.", "r²SCAN puts the magnetic metals Cr, Fe and Co too low in energy beside many of their compounds, so one that has been made can seem unstable, most of all where that element is among its competing phases.", "r²SCAN can give a metal moments that are too large, or that the real one lacks, and can choose the wrong order."], "caution": "The crystal's structure or ground state is in some doubt; see the notes after the results.", "values": {"anisotropy_constant_MJ_per_m3": 0.16, "anisotropy_energy_meV_per_magnetic_atom": 0.041, "easy_axis": "b", "hard_axis": "a", "direction_is_clear_of_the_k_point_error": true, "orbital_moments_μB": {"spins along b": {"Co": 0.077, "In": -0.003}, "spins along c": {"Co": 0.084, "In": -0.001}}}, "structure": {"cell": {"a": 4.325, "b": 5.115, "c": 7.644}, "sites": [["Mg", "4i", 0, 0, 0.3068], ["Co", "4g", 0, 0.2722, 0], ["In", "2b", 0, 0.5, 0.5]], "relaxed_in": "r²SCAN", "starting_structure": "a guess, made by putting other elements into a known structure and scaling its cell"}, "ground_state": {"method": "r²SCAN", "program": "dft", "energy_above_hull_meV_per_atom": 208, "magnetic_order": "antiferromagnetic"}, "notes_on_the_results": {"notes": ["In the calculated order, spins are parallel out to 4.33 Å, and opposed in all of the Co–Co pairs at 4.40 Å and in none at 4.91 Å. The real crystal's pattern can be another.", "Spin–orbit coupling is added to the collinear state by second variation. In r²SCAN the spin moments within atomic spheres are Co ±1.48, In ±0.05 μB.", "The easiest direction is b. Spins along c cost 0.041 meV per magnetic atom more, and along a, the hardest, 0.159. The barrier between the first two is K = 0.157 MJ/m³, to within about 0.039 from the k-points and how they are summed.", "In meV per magnetic atom, the energy along c less that along b is made of +0.0119 from spin–orbit coupling in second variation with smearing, +0.0042 from removing the smearing and +0.0252 from the dipolar fields between the atoms (without a sample's shape). Half the change in each element's spin–orbit energy is Mg +0.0021, Co +0.0191, In −0.0110. That splits what two elements cause together equally between them, and would add up to the first part if second order were exact.", "Orbital moments are means over a site's atoms, projected on orthogonalised (Löwdin) atomic orbitals, in second variation, and positive where parallel to the atom's spin.", "The dipolar part is summed over the spin density of the run without spin–orbit coupling. It leaves out each atom's field on itself, taking an atom to be all the points that lie nearest to it. With touching spheres as the atoms, it would be +0.0267 meV per magnetic atom, in place of +0.0252.", "In its projected form, r²SCAN sees the spin density only along the direction that is being tested, so a tilt of the spins away from that direction has no exchange field.", "The finest k-mesh has 2,048 points. The directions' energies are summed on it by tetrahedra, which have no smearing but converge more slowly with the k-mesh. The density, the spin and orbital moments and the elements' shares have a Gaussian smearing of 0.1 eV. The PAW data and the cutoff, of 561 eV, are the defaults of the DFT code.", "The remaining notes are on the crystal's structure and ground state.", "The crystal's relaxation moved far from the starting structure."]}, "run_times": {"this_property": ["r²SCAN single point (10 atoms, 256 k-points, spin-polarised): 25 s on 4 vCPUs (Intel Xeon).", "NumPy and SciPy, dipolar sum over the spin density: 5 s on 4 vCPUs (Intel Xeon).", "r²SCAN single point with force-theorem magnetic anisotropy, continued from the converged state (10 atoms, 256 k-points, 2,048-point k-mesh for the non-self-consistent bands, spin-polarised): 6.8 min on 4 vCPUs (Intel Xeon).", "Together these used 29 vCPU-minutes."]}}